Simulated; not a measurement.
{"formula": "AgCuF6", "space_group": "P312", "property": "magnetic ground state among collinear orders", "method": {"name": "r²SCAN", "program": "dft", "known_error": "On insulators without a U in our tests, it told rightly whether a magnet has a net moment or is an antiferromagnet in 124 of 135, missed measured ordered moments by 0.4 μB on average, and gave an order to 9 of 22 that really have none. Its competing phases and elements may have used one too. Put on one zero, their energies agreed within 0.13 meV per atom in nine of ten, but about one magnetic run in fifty ended in another state."}, "notes": ["The moments are spins alone, and a site's is that within a sphere whose radius is about 0.4 of its atom's shortest bond."], "caution": "Some of these results are doubtful; see the notes after them.", "structure": {"cell": {"a": 4.852, "c": 4.649}, "sites": [["Ag", "1a", 0, 0, 0], ["Cu", "1d", "1/3", "2/3", 0.5], ["F", "6l", 0.019, 0.3515, 0.2635]], "relaxed_in": "r²SCAN", "starting_structure": "a calculated one from the Alexandria database"}, "values": {"magnetic_order": "ferrimagnetic", "kind_of_order_is_decided_in_this_method": true, "net_moment_μB_per_formula_unit": 0.0, "site_moments_μB": {"Ag": 0.83, "Cu": -1.05, "F": 0.03}, "list_of_orders": [{"order": "the ground state's order (spins opposed in all of the Ag–Cu pairs at 3.64 Å, none of the Ag–Ag pairs at 4.65 Å and none of the Cu–Cu pairs at 4.65 Å)", "energy_meV_per_magnetic_atom": 0}, {"order": "spins opposed in 2/3 of the Ag–Cu pairs at 3.64 Å, none of the Ag–Ag pairs at 4.65 Å and none of the Cu–Cu pairs at 4.65 Å", "energy_meV_per_magnetic_atom": 72}, {"order": "spins opposed in half of the Ag–Cu pairs at 3.64 Å, all of the Ag–Ag pairs at 4.65 Å and all of the Cu–Cu pairs at 4.65 Å", "energy_meV_per_magnetic_atom": 104}]}, "ground_state": {"method": "r²SCAN", "program": "dft", "energy_above_hull_meV_per_atom": 12}, "notes_on_the_results": {"notes": ["By their coarse meshes of k-points, the list's energies can be several meV off.", "Another structure of this formula, one from Alexandria in space group R-3, lies 11 meV per atom below the crystal.", "Spins are opposed in all of the Ag–Cu pairs at 3.64 Å and in none of the Ag–Ag pairs at 4.65 Å.", "This is the lowest state found from nine collinear starts. The list's distances and energies, per Ag or Cu atom, are from rougher runs with fewer k-points, on the structure relaxed from parallel spins. Some spins of a parallel start turned over by themselves, so there is no relaxed parallel state to compare with. The list leaves out further states, from +109 up.", "Without a U, the gap in r²SCAN of a compound with moments on an open d shell can be several times too narrow."]}}